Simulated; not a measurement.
{"material": "amorphous La₀.₈B₀.₂O₁.₅ on 4H-SiC", "family": "amorphous insulators on GaN and silicon carbide", "design": {"channel": "4H-SiC", "host": "La", "guest": "B", "share": 0.2, "nitrogen": 0}, "what": "one cell of amorphous La₀.₈B₀.₂O₁.₅", "formula": "La32B8O60", "method": "Quenched from the melt with the learned potential PET-MAD, which also gave the vibrations, and relaxed with its cell in r²SCAN (our DFT code). The gap with vibrations is from one snapshot, so its difference from the gap at rest is noisy. A gap is at Γ. It passes over one filled level for every 20 anions, and up to as many empty ones that are spread over fewer than ten atoms. The optical permittivity is from r²SCAN in VASP.", "check_against_measurements": {"summary": "Barriers for holes were compared with 18 photoemission values from three groups, mostly of simple oxides on GaN. A change of insulator within one group's values was 0.63 eV off, against 1.03 eV for predicting no change, but among the metal oxides alone it was hardly better than predicting no change. Barriers for electrons failed the same check (1.6 eV off, no better than no change), and oxynitrides, the interface's own dipole and the other properties are unchecked.", "properties": {"barrier for holes": {"bar": "missed, with an error in a change of 0.63 eV, where 0.5 was allowed and predicting no change gives 1.03", "least_change_taken_as_resolved": "0.65 eV"}}, "failed": {"barrier for electrons": "an error in a change of 1.63 eV, against a bar of 0.50 and 1.60 for predicting no change"}}, "caveats": ["The hybrid's gaps of these glasses can miss those of real films by about 2 eV either way. Silica's is 9.9 eV against a measured 8.9 (Afanas'ev and Stesmans, 2000), and MgO's barriers on GaN are 2.3 eV for holes and 0.1 for electrons, against a measured 1.2 and 2.8 (Supardan and colleagues, 2019)."], "caution": "Some of these results are doubtful; see the notes after them.", "quench_ps": 13.8, "partly_crystallised": false, "density_g_cm3": 5.668, "optical_permittivity_zz": 3.981, "gap_ev": {"r2scan": 4.004, "hse06": 5.05, "dielectric_dependent_pbe0": 5.8, "dielectric_dependent_pbe0_with_vibrations": 5.584}, "cations": {"B": {"anions_around": 3.0, "median_bond_angstrom": 1.376}, "La": {"anions_around": 6.688, "median_bond_angstrom": 2.487}}, "largest_force_left_ev_angstrom": 0.162, "structure_from_learned_potential": {"lattice_angstrom": [[11.699, 0.0, 0.0], [0.0, 11.699, 0.0], [0.0, 0.0, 11.699]], "sites_fractional": [["B", 0.0332, 0.8445, 0.3876], ["La", 0.3793, 0.067, 0.2815], ["B", 0.6773, 0.3903, 0.4859], ["La", 0.1655, 0.0181, 0.691], ["La", 0.0663, 0.0758, 0.3776], ["O", 0.1978, 0.1126, 0.2291], ["O", 0.3589, 0.3386, 0.5494], ["La", 0.5919, 0.0277, 0.0278], ["O", 0.0286, 0.6685, 0.6567], ["O", 0.2463, 0.7448, 0.9605], ["O", 0.9751, 0.1956, 0.9309], ["O", 0.0664, 0.8888, 0.2829], ["O", 0.529, 0.2209, 0.0157], ["La", 0.3914, 0.7895, 0.5301], ["O", 0.1896, 0.6923, 0.2123], ["O", 0.316, 0.9015, 0.6682], ["O", 0.7494, 0.9272, 0.504], ["O", 0.7893, 0.687, 0.1443], ["La", 0.9398, 0.5483, 0.0803], ["O", 0.224, 0.4337, 0.3719], ["La", 0.8876, 0.0051, 0.8733], ["O", 0.3227, 0.8456, 0.2496], ["B", 0.6861, 0.4799, 0.8693], ["O", 0.0627, 0.8978, 0.4886], ["La", 0.539, 0.8203, 0.274], ["O", 0.799, 0.6404, 0.561], ["La", 0.1121, 0.3678, 0.8843], ["La", 0.206, 0.9277, 0.0802], ["O", 0.8473, 0.1017, 0.6843], ["O", 0.9936, 0.5295, 0.872], ["O", 0.9392, 0.3534, 0.1287], ["O", 0.6781, 0.4537, 0.3865], ["O", 0.9088, 0.2952, 0.7019], ["La", 0.2918, 0.5877, 0.0759], ["O", 0.1724, 0.4259, 0.7087], ["La", 0.8791, 0.3536, 0.3327], ["La", 0.7688, 0.6411, 0.3597], ["La", 0.0946, 0.5874, 0.3998], ["O", 0.369, 0.4039, 0.1828], ["O", 0.0261, 0.1583, 0.6021], ["La", 0.7443, 0.7363, 0.9453], ["O", 0.5038, 0.0028, 0.844], ["O", 0.0256, 0.0364, 0.045], ["O", 0.4851, 0.651, 0.1552], ["O", 0.5933, 0.4197, 0.8266], ["La", 0.9222, 0.5078, 0.6734], ["La", 0.9093, 0.8165, 0.6064], ["La", 0.1715, 0.3171, 0.1971], ["O", 0.1597, 0.1957, 0.0105], ["O", 0.2415, 0.9803, 0.8849], ["La", 0.1528, 0.3176, 0.5359], ["O", 0.934, 0.5403, 0.2833], ["O", 0.7455, 0.2321, 0.2281], ["La", 0.8884, 0.8648, 0.1693], ["O", 0.4059, 0.6045, 0.635], ["O", 0.6008, 0.1376, 0.6044], ["O", 0.2899, 0.1818, 0.7321], ["O", 0.951, 0.7571, 0.9898], ["O", 0.7496, 0.2972, 0.4952], ["La", 0.4048, 0.1383, 0.566], ["La", 0.3727, 0.4358, 0.721], ["La", 0.7021, 0.2588, 0.7123], ["O", 0.231, 0.1139, 0.4824], ["O", 0.7275, 0.4537, 0.9781], ["O", 0.5649, 0.6971, 0.4325], ["O", 0.0227, 0.8956, 0.7607], ["B", 0.7826, 0.9246, 0.3942], ["La", 0.5025, 0.4041, 0.0309], ["La", 0.6593, 0.1324, 0.3773], ["La", 0.4265, 0.4183, 0.381], ["O", 0.1345, 0.4759, 0.0653], ["O", 0.3798, 0.0167, 0.078], ["O", 0.578, 0.0151, 0.2312], ["O", 0.7819, 0.8491, 0.7798], ["O", 0.2493, 0.7266, 0.4008], ["O", 0.486, 0.6321, 0.9527], ["O", 0.0507, 0.2671, 0.349], ["O", 0.7421, 0.8416, 0.3184], ["O", 0.4768, 0.2228, 0.3742], ["La", 0.3506, 0.1495, 0.9176], ["B", 0.9284, 0.1843, 0.6616], ["B", 0.055, 0.1417, 0.9997], ["La", 0.6099, 0.623, 0.6328], ["O", 0.998, 0.4493, 0.5017], ["O", 0.3324, 0.3883, 0.9204], ["O", 0.85, 0.0087, 0.3445], ["O", 0.9564, 0.7552, 0.3916], ["O", 0.4631, 0.9613, 0.441], ["O", 0.5585, 0.8034, 0.0387], ["La", 0.0801, 0.7186, 0.8449], ["B", 0.2532, 0.7581, 0.2876], ["O", 0.7359, 0.5651, 0.8049], ["B", 0.5114, 0.6954, 0.0499], ["La", 0.6429, 0.9614, 0.6886], ["La", 0.7945, 0.2588, 0.0418], ["La", 0.3952, 0.8383, 0.8425], ["O", 0.5379, 0.7999, 0.6928], ["O", 0.7293, 0.1359, 0.8889], ["O", 0.7733, 0.9266, 0.0228], ["O", 0.6066, 0.4169, 0.5765]]}, "structure_after_r2scan": {"lattice_angstrom": [[11.926, 0.09, -0.591], [0.09, 12.328, 0.093], [-0.591, 0.093, 10.974]], "sites_fractional": [["B", 0.035, 0.8615, 0.3933], ["La", 0.3759, 0.1016, 0.1792], ["B", 0.6517, 0.4021, 0.4356], ["La", 0.1425, 0.0031, 0.6889], ["La", 0.1183, 0.0803, 0.3562], ["O", 0.2682, 0.1856, 0.3158], ["O", 0.3401, 0.3598, 0.5394], ["La", 0.6224, 0.0325, 0.0272], ["O", 0.9955, 0.6627, 0.6339], ["O", 0.254, 0.7322, 0.9588], ["O", 0.0081, 0.1475, 0.9767], ["O", 0.0821, 0.8885, 0.2881], ["O", 0.4819, 0.1823, 0.0359], ["La", 0.3491, 0.7735, 0.5565], ["O", 0.1088, 0.6588, 0.2259], ["O", 0.241, 0.8287, 0.71], ["O", 0.715, 0.9342, 0.4639], ["O", 0.8031, 0.6859, 0.0969], ["La", 0.9739, 0.5677, 0.076], ["O", 0.1687, 0.4523, 0.3854], ["La", 0.8789, 0.0034, 0.8521], ["O", 0.3031, 0.7066, 0.2309], ["B", 0.698, 0.4839, 0.8587], ["O", 0.0546, 0.9246, 0.4943], ["La", 0.4983, 0.8403, 0.2872], ["O", 0.7696, 0.6395, 0.5284], ["La", 0.0991, 0.3526, 0.8918], ["La", 0.1845, 0.8482, 0.1071], ["O", 0.8586, 0.1395, 0.6855], ["O", 0.0027, 0.5358, 0.8596], ["O", 0.9766, 0.3743, 0.124], ["O", 0.6655, 0.4406, 0.3171], ["O", 0.8929, 0.3141, 0.7751], ["La", 0.3445, 0.568, 0.0586], ["O", 0.2415, 0.3387, 0.7734], ["La", 0.8783, 0.3567, 0.3348], ["La", 0.7211, 0.6261, 0.2965], ["La", 0.0417, 0.5928, 0.4339], ["O", 0.3747, 0.436, 0.222], ["O", 0.046, 0.2087, 0.71], ["La", 0.7023, 0.757, 0.9084], ["O", 0.5083, 0.0047, 0.8417], ["O", 0.1338, 0.0497, 0.1274], ["O", 0.5377, 0.6655, 0.1693], ["O", 0.6318, 0.4402, 0.7603], ["La", 0.8838, 0.5114, 0.6819], ["La", 0.8732, 0.8149, 0.5808], ["La", 0.1811, 0.3516, 0.2168], ["O", 0.1969, 0.2104, 0.0322], ["O", 0.2632, 0.0132, 0.8641], ["La", 0.1471, 0.315, 0.5561], ["O", 0.8972, 0.5383, 0.2861], ["O", 0.7435, 0.2431, 0.19], ["La", 0.8902, 0.8413, 0.1653], ["O", 0.3998, 0.5833, 0.6265], ["O", 0.6005, 0.1297, 0.5551], ["O", 0.4807, 0.2432, 0.7195], ["O", 0.0107, 0.7816, 0.001], ["O", 0.7282, 0.323, 0.4846], ["La", 0.4105, 0.1948, 0.4961], ["La", 0.417, 0.4251, 0.7495], ["La", 0.6779, 0.2476, 0.7029], ["O", 0.2244, 0.1258, 0.5558], ["O", 0.727, 0.4283, 0.9649], ["O", 0.5055, 0.6904, 0.439], ["O", 0.9964, 0.8908, 0.7464], ["B", 0.7488, 0.9143, 0.3495], ["La", 0.54, 0.3477, 0.1414], ["La", 0.6762, 0.133, 0.3618], ["La", 0.3753, 0.5115, 0.4176], ["O", 0.1717, 0.4725, 0.0453], ["O", 0.3606, 0.9194, 0.1351], ["O", 0.5648, 0.0178, 0.2326], ["O", 0.7553, 0.8659, 0.7384], ["O", 0.2239, 0.6718, 0.4161], ["O", 0.505, 0.6731, 0.9499], ["O", 0.0343, 0.2417, 0.3703], ["O", 0.7193, 0.8182, 0.2936], ["O", 0.5055, 0.2257, 0.3084], ["La", 0.3674, 0.1667, 0.855], ["B", 0.9333, 0.2201, 0.7198], ["B", 0.1128, 0.1332, 0.0434], ["La", 0.5963, 0.6229, 0.6172], ["O", 0.9782, 0.4309, 0.5329], ["O", 0.4377, 0.4284, 0.9676], ["O", 0.8152, 0.9861, 0.2941], ["O", 0.9572, 0.7797, 0.3885], ["O", 0.4357, 0.9266, 0.4744], ["O", 0.5685, 0.8281, 0.0525], ["La", 0.0922, 0.7236, 0.8192], ["B", 0.2117, 0.6787, 0.289], ["O", 0.7416, 0.5854, 0.8289], ["B", 0.5372, 0.7195, 0.0595], ["La", 0.5848, 0.9517, 0.6363], ["La", 0.838, 0.2697, 0.0181], ["La", 0.3893, 0.8524, 0.8757], ["O", 0.5104, 0.7903, 0.7086], ["O", 0.7351, 0.1404, 0.8967], ["O", 0.7837, 0.92, 0.9989], ["O", 0.5707, 0.4465, 0.4991]]}, "notes_on_the_results": {"known_limit": "Against 12 measured cases on GaN and SiC, ten of this method's conduction edges were within about 0.8 eV, as often high as low. MgO's was about 3 eV too low, and that of an oxide of Al and Ti 1.5 eV too high. So a change in the barrier for electrons between insulators was no better than predicting none. "}, "run_times": ["r²SCAN and HSE06 on the channel's crystal in our DFT code (8 atoms): 8 s on 16 vCPUs (Intel Xeon).", "melt, quench and vibrations of the glass with PET-MAD, 6 runs (100 atoms): 1,336 to 2,156 s each on 4 vCPUs (AMD EPYC).", "r²SCAN relaxation of the glass in our DFT code, 6 runs (100 atoms): 276 to 1,097 s each on 16 vCPUs (AMD EPYC, Intel Xeon).", "levels of the glass in our DFT code, once with HSE06 and twice with dielectric-dependent PBE0, 6 runs (100 atoms): 235 to 538 s each on 16 vCPUs (AMD EPYC, Intel Xeon).", "melt and quench of the insulator on the channel with PET-MAD, 10 runs (270 atoms): 1,146 to 1,769 s each on 16 vCPUs (AMD EPYC).", "r²SCAN relaxation of the stack in our DFT code, 10 runs (366 atoms): 271 to 1,052 s each on 16 vCPUs (AMD EPYC, Intel Xeon)."]}